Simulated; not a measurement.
{"formula": "K2ScSi4O10F", "space_group": "I4/m", "property": "electric field gradients and quadrupole couplings", "method": {"name": "r²SCAN", "program": "dft", "known_error": "In our tests on 74 crystals, 83 quadrupole couplings of various elements lay typically 10% from the measured ones, and within 25% four times in five, though small ones can be far off."}, "notes": ["The gradients are for atoms at rest. Vzz is the tensor's principal value of largest size. A coupling is the size of eQVzz/h, for the isotope's tabulated quadrupole moment Q (Stone, IAEA, INDC(NDS)-0833, 2021). A site's number counts its element's sites in the structure's order.", "The remaining notes are on the crystal's structure and ground state.", "The gap in r²SCAN is typically 20 to 30% too narrow, by our tests."], "values": {"sites": {"K": {"Vzz_1e21_V_per_m2": 0.77, "asymmetry": 0.24, "isotope": "39K", "quadrupole_coupling_size_MHz": 1.13, "highest_NQR_line_MHz": 0.569}, "Sc": {"Vzz_1e21_V_per_m2": 2.82, "asymmetry": 0.0, "Vzz_axis": "along c (towards a neighbouring F)", "isotope": "45Sc", "quadrupole_coupling_size_MHz": 15.0, "highest_NQR_line_MHz": 3.21}, "Si": {"Vzz_1e21_V_per_m2": -3.35, "asymmetry": 0.17}, "O1": {"Vzz_1e21_V_per_m2": 8.81, "asymmetry": 0.3, "isotope": "17O", "quadrupole_coupling_size_MHz": 5.45, "highest_NQR_line_MHz": 1.61}, "O2": {"Vzz_1e21_V_per_m2": 4.95, "asymmetry": 0.19, "isotope": "17O", "quadrupole_coupling_size_MHz": 3.06, "highest_NQR_line_MHz": 0.912}, "O3": {"Vzz_1e21_V_per_m2": 8.53, "asymmetry": 0.23, "isotope": "17O", "quadrupole_coupling_size_MHz": 5.28, "highest_NQR_line_MHz": 1.57}, "F1": {"Vzz_1e21_V_per_m2": 4.96, "asymmetry": 0.0}, "F2": {"Vzz_1e21_V_per_m2": 4.76, "asymmetry": 0.0}}}, "structure": {"cell": {"a": 11.221, "c": 8.169}, "sites": [["K", "8h", 0.1832, 0.1819, 0], ["Sc", "4e", 0, 0, 0.2551], ["Si", "16i", 0.0112, 0.6863, 0.3084], ["O", "8h", 0.183, 0.4466, 0], ["O", "16i", 0.0014, 0.1842, 0.2348], ["O", "16i", 0.1138, 0.6149, 0.2048], ["F", "2a", 0, 0, 0], ["F", "2b", 0, 0, 0.5]], "relaxed_in": "r²SCAN", "starting_structure": "a measured one from the Crystallography Open Database"}, "ground_state": {"method": "r²SCAN", "program": "dft", "energy_above_hull_meV_per_atom": 0, "magnetic_order": "none"}, "run_times": {"this_property": ["r²SCAN single point with electric field gradients (36 atoms, 96 k-points): 9 s on 16 vCPUs (AMD EPYC)."]}}